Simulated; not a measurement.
{"material": "amorphous Y₀.₈Al₀.₂O₁.₅ on Si", "family": "amorphous insulators on silicon, germanium and other cubic channels", "design": {"channel": "Si", "host": "Y", "guest": "Al", "share": 0.2, "nitrogen": 0}, "what": "one cell of amorphous Y₀.₈Al₀.₂O₁.₅", "formula": "Al8Y32O60", "method": "Quenched from the melt with the learned potential PET-MAD, which also gave the vibrations, and relaxed with its cell in r²SCAN (our DFT code). The gap with vibrations is from one snapshot, so its difference from the gap at rest is noisy. A gap is at Γ. It passes over one filled level for every 20 anions, and up to as many empty ones that are spread over fewer than ten atoms. The optical permittivity is from r²SCAN in VASP.", "check_against_measurements": {"summary": "This method failed its check, against internal photoemission from one group on 12 channels and photoemission from seven groups on silicon. Between channels, a change in the insulator's conduction edge over the channel's valence edge was 0.68 eV off (root mean square), where 0.5 was allowed and predicting no change gives 0.70. A change of insulator was 0.69 eV off for electrons, against 0.64, and 0.87 for holes, against 0.92. Without silica, both were about twice as far off as predicting no change. Against internal photoemission, the conduction edges of insulators other than silica lay 0.5 eV too low on silicon, on average, and 0.5 eV too high on germanium. Barriers for holes were 0.7 eV too high on average, and Al₂O₃'s and HfO₂'s on silicon 0.9 to 2.3 eV too high. Nine of the alloy channels weren't compared, SiGe among them. The channel's gap, which the barrier for electrons subtracts, is unchecked, as are the density, the permittivity and the bonds.", "properties": {}}, "caveats": ["By our own rule, a cell is partly crystallised if its cations' strongest Bragg peak is over half a perfect crystal's. Glassy ones have 0.15 to 0.4 of it, and some lie between.", "The hybrid's gaps of these glasses can miss those of real films by about 2 eV either way. Silica's is 9.9 eV against a measured 8.9 (Afanas'ev and Stesmans, 2000)."], "quench_ps": 13.8, "partly_crystallised": false, "density_g_cm3": 4.801, "optical_permittivity_zz": 3.647, "gap_ev": {"r2scan": 4.293, "hse06": 5.306, "dielectric_dependent_pbe0": 6.263, "dielectric_dependent_pbe0_with_vibrations": 6.192}, "cations": {"Al": {"anions_around": 4.0, "median_bond_angstrom": 1.763}, "Y": {"anions_around": 6.75, "median_bond_angstrom": 2.315}}, "largest_force_left_ev_angstrom": 0.042, "structure_from_learned_potential": {"lattice_angstrom": [[11.287, 0.0, 0.0], [0.0, 11.287, 0.0], [0.0, 0.0, 11.287]], "sites_fractional": [["Al", 0.4005, 0.9076, 0.9818], ["Y", 0.4038, 0.9432, 0.4316], ["Al", 0.0497, 0.5532, 0.7839], ["Y", 0.6063, 0.463, 0.6408], ["Y", 0.9141, 0.1988, 0.5742], ["O", 0.7465, 0.2848, 0.2158], ["O", 0.1188, 0.8698, 0.9869], ["Y", 0.309, 0.5712, 0.4966], ["O", 0.4631, 0.284, 0.9691], ["O", 0.4971, 0.5963, 0.5319], ["O", 0.0048, 0.0394, 0.2378], ["O", 0.1219, 0.6767, 0.8483], ["O", 0.9069, 0.6969, 0.0075], ["Y", 0.629, 0.3597, 0.0769], ["O", 0.3483, 0.9813, 0.1112], ["O", 0.5534, 0.9593, 0.3171], ["O", 0.0163, 0.292, 0.2166], ["O", 0.4813, 0.4958, 0.1112], ["Y", 0.3632, 0.177, 0.092], ["O", 0.5157, 0.7158, 0.2733], ["Y", 0.8875, 0.887, 0.3016], ["O", 0.056, 0.0657, 0.5116], ["Al", 0.1326, 0.767, 0.3493], ["O", 0.3898, 0.4983, 0.3158], ["Y", 0.7501, 0.6268, 0.8802], ["O", 0.53, 0.8272, 0.5571], ["Y", 0.917, 0.6345, 0.5442], ["Y", 0.9626, 0.9126, 0.5967], ["O", 0.2431, 0.8729, 0.3327], ["O", 0.9049, 0.0332, 0.9491], ["O", 0.0719, 0.5405, 0.6275], ["O", 0.9666, 0.2734, 0.97], ["O", 0.3413, 0.9918, 0.8629], ["Y", 0.6966, 0.0265, 0.9185], ["O", 0.8947, 0.7609, 0.7012], ["Y", 0.8334, 0.3348, 0.8379], ["Y", 0.0969, 0.1724, 0.3407], ["Y", 0.1606, 0.9539, 0.1471], ["O", 0.6098, 0.6763, 0.734], ["O", 0.7705, 0.1825, 0.438], ["Y", 0.6489, 0.1656, 0.6015], ["O", 0.8992, 0.5199, 0.811], ["O", 0.7698, 0.3155, 0.6489], ["O", 0.7628, 0.756, 0.2458], ["O", 0.5524, 0.932, 0.0057], ["Y", 0.3142, 0.5795, 0.8738], ["Y", 0.068, 0.455, 0.3278], ["Y", 0.4103, 0.2817, 0.4102], ["O", 0.7272, 0.2157, 0.9723], ["O", 0.7473, 0.8418, 0.8697], ["Y", 0.1534, 0.3512, 0.6555], ["O", 0.903, 0.5295, 0.3651], ["O", 0.2695, 0.1253, 0.4199], ["Y", 0.6493, 0.7004, 0.424], ["O", 0.4255, 0.4679, 0.7728], ["O", 0.9988, 0.249, 0.7369], ["O", 0.7904, 0.8241, 0.4871], ["O", 0.5816, 0.3429, 0.4818], ["O", 0.1721, 0.6186, 0.3701], ["Y", 0.6098, 0.8578, 0.1746], ["Y", 0.6467, 0.127, 0.2997], ["Y", 0.8413, 0.5921, 0.1738], ["O", 0.7575, 0.0085, 0.1869], ["O", 0.6613, 0.5245, 0.2893], ["O", 0.6478, 0.4258, 0.842], ["O", 0.2805, 0.3904, 0.513], ["Al", 0.5056, 0.3516, 0.8372], ["Y", 0.8815, 0.1696, 0.1148], ["Y", 0.4127, 0.0868, 0.7153], ["Y", 0.1111, 0.3618, 0.0527], ["O", 0.2925, 0.9548, 0.6072], ["O", 0.0389, 0.3111, 0.4709], ["O", 0.2325, 0.1734, 0.6789], ["O", 0.2624, 0.3292, 0.194], ["O", 0.1528, 0.4428, 0.8386], ["O", 0.247, 0.5331, 0.06], ["O", 0.4924, 0.2271, 0.2331], ["O", 0.818, 0.0339, 0.6417], ["O", 0.0246, 0.52, 0.1448], ["Y", 0.7523, 0.3905, 0.3956], ["Al", 0.3379, 0.464, 0.1674], ["Al", 0.4836, 0.7052, 0.6459], ["Y", 0.0983, 0.6776, 0.0543], ["O", 0.049, 0.7882, 0.2157], ["O", 0.7353, 0.5177, 0.0391], ["O", 0.4887, 0.1111, 0.5069], ["O", 0.3328, 0.694, 0.6852], ["O", 0.068, 0.9498, 0.7567], ["O", 0.5167, 0.2541, 0.7186], ["Y", 0.0654, 0.1196, 0.8713], ["Al", 0.5182, 0.5645, 0.2475], ["O", 0.6006, 0.0216, 0.7449], ["Al", 0.2054, 0.0758, 0.5595], ["Y", 0.9428, 0.8487, 0.8866], ["Y", 0.6981, 0.8608, 0.6762], ["Y", 0.2323, 0.844, 0.7877], ["O", 0.3517, 0.7651, 0.9378], ["O", 0.174, 0.1547, 0.0345], ["O", 0.0192, 0.7941, 0.4527], ["O", 0.7407, 0.5558, 0.5334]]}, "structure_after_r2scan": {"lattice_angstrom": [[11.391, 0.057, -0.074], [0.057, 11.476, 0.175], [-0.074, 0.175, 10.642]], "sites_fractional": [["Al", 0.4024, 0.9208, 0.0172], ["Y", 0.4066, 0.9553, 0.4173], ["Al", 0.0507, 0.5629, 0.7794], ["Y", 0.6173, 0.4711, 0.6182], ["Y", 0.9081, 0.1898, 0.5866], ["O", 0.7474, 0.2567, 0.1964], ["O", 0.1273, 0.8629, 0.9989], ["Y", 0.2911, 0.5612, 0.5535], ["O", 0.4099, 0.2491, 0.9087], ["O", 0.4808, 0.5984, 0.5437], ["O", 0.0071, 0.0344, 0.2618], ["O", 0.1166, 0.6847, 0.8433], ["O", 0.9172, 0.6864, 0.0049], ["Y", 0.6376, 0.3543, 0.0534], ["O", 0.3539, 0.9794, 0.1618], ["O", 0.5719, 0.9174, 0.3031], ["O", 0.0098, 0.2979, 0.2375], ["O", 0.4837, 0.4908, 0.0714], ["Y", 0.3585, 0.1665, 0.0863], ["O", 0.551, 0.6958, 0.2187], ["Y", 0.8914, 0.8787, 0.302], ["O", 0.0615, 0.063, 0.5284], ["Al", 0.1341, 0.759, 0.371], ["O", 0.4219, 0.482, 0.299], ["Y", 0.7684, 0.65, 0.8629], ["O", 0.5268, 0.8346, 0.5496], ["Y", 0.9036, 0.6275, 0.5511], ["Y", 0.9573, 0.9124, 0.6033], ["O", 0.2361, 0.871, 0.3645], ["O", 0.9147, 0.0344, 0.958], ["O", 0.0904, 0.5407, 0.6196], ["O", 0.973, 0.2592, 0.9852], ["O", 0.3136, 0.005, 0.9091], ["Y", 0.7138, 0.0488, 0.9057], ["O", 0.8679, 0.7772, 0.7205], ["Y", 0.8685, 0.356, 0.8443], ["Y", 0.1057, 0.1732, 0.3515], ["Y", 0.1634, 0.9491, 0.1705], ["O", 0.6023, 0.7029, 0.7552], ["O", 0.7688, 0.1705, 0.4357], ["Y", 0.6364, 0.181, 0.5928], ["O", 0.8928, 0.5463, 0.7513], ["O", 0.7696, 0.3247, 0.6491], ["O", 0.7806, 0.7422, 0.2394], ["O", 0.5436, 0.9848, 0.009], ["Y", 0.3933, 0.59, 0.8963], ["Y", 0.0819, 0.4542, 0.3616], ["Y", 0.4151, 0.2929, 0.3999], ["O", 0.7247, 0.2346, 0.9276], ["O", 0.7391, 0.8485, 0.9188], ["Y", 0.1492, 0.3454, 0.67], ["O", 0.902, 0.5141, 0.3782], ["O", 0.2782, 0.1251, 0.4362], ["Y", 0.6366, 0.7429, 0.4012], ["O", 0.311, 0.4492, 0.7509], ["O", 0.9998, 0.2395, 0.7479], ["O", 0.7853, 0.8587, 0.4822], ["O", 0.5964, 0.3531, 0.4606], ["O", 0.187, 0.6179, 0.3865], ["Y", 0.6448, 0.848, 0.1228], ["Y", 0.6387, 0.1044, 0.2857], ["Y", 0.8523, 0.5755, 0.1664], ["O", 0.7686, 0.9956, 0.1712], ["O", 0.6806, 0.4831, 0.2275], ["O", 0.5388, 0.4605, 0.8179], ["O", 0.2573, 0.3872, 0.4869], ["Al", 0.4311, 0.3553, 0.7881], ["Y", 0.8972, 0.1543, 0.1303], ["Y", 0.4068, 0.0983, 0.7629], ["Y", 0.1073, 0.3631, 0.0638], ["O", 0.3122, 0.963, 0.6344], ["O", 0.0346, 0.3019, 0.4907], ["O", 0.2234, 0.1674, 0.7074], ["O", 0.2734, 0.326, 0.1897], ["O", 0.0764, 0.433, 0.863], ["O", 0.2593, 0.5342, 0.0463], ["O", 0.5022, 0.2297, 0.2037], ["O", 0.816, 0.0331, 0.6815], ["O", 0.0397, 0.5192, 0.1602], ["Y", 0.7676, 0.362, 0.3668], ["Al", 0.3491, 0.456, 0.1559], ["Al", 0.4849, 0.7156, 0.6467], ["Y", 0.1139, 0.6706, 0.0582], ["O", 0.0563, 0.7833, 0.2258], ["O", 0.7727, 0.4862, 0.9856], ["O", 0.5173, 0.1148, 0.4496], ["O", 0.3461, 0.7012, 0.7141], ["O", 0.0713, 0.9437, 0.7642], ["O", 0.4745, 0.2704, 0.6622], ["Y", 0.0799, 0.1115, 0.8828], ["Al", 0.5408, 0.5474, 0.2183], ["O", 0.5892, 0.0373, 0.7368], ["Al", 0.2106, 0.0703, 0.581], ["Y", 0.946, 0.8557, 0.9041], ["Y", 0.6887, 0.8768, 0.6739], ["Y", 0.2376, 0.8432, 0.8095], ["O", 0.3779, 0.7776, 0.9665], ["O", 0.1634, 0.1386, 0.0785], ["O", 0.0131, 0.7803, 0.4713], ["O", 0.7211, 0.6022, 0.5249]]}, "run_times": ["r²SCAN and HSE06 on the channel's crystal in our DFT code (8 atoms): 26 s on 16 vCPUs (Intel Xeon).", "melt, quench and vibrations of the glass with PET-MAD, 6 runs (100 atoms): 1,628 to 1,835 s each on 4 vCPUs (AMD EPYC, Intel Xeon).", "r²SCAN relaxation of the glass in our DFT code, 6 runs (100 atoms): 88 to 340 s each on 16 vCPUs (AMD EPYC, Intel Xeon).", "levels of the glass in our DFT code, once with HSE06 and twice with dielectric-dependent PBE0, 6 runs (100 atoms): 212 to 380 s each on 16 vCPUs (AMD EPYC, Intel Xeon).", "melt and quench of the insulator on the channel with PET-MAD, 10 runs (219 atoms): 498 to 783 s each on 16 vCPUs (Intel Xeon).", "r²SCAN relaxation of the stack in our DFT code, 10 runs (219 atoms): 92 to 165 s each on 16 vCPUs (AMD EPYC, Intel Xeon)."]}